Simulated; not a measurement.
{"material": "amorphous SiO₂/largely crystalline HfO₂ with an oxide layer of 75% Sr and 25% Ti", "family": "dipole layers between amorphous silica and largely crystalline hafnia", "design": {"dopant": "Ti", "codopant": "Sr", "share": 75}, "added_cations_1e14_per_cm2": {"Sr": 5.44, "Ti": 1.81}, "method": "Learned potentials made this structure. NEP89 quenched the two films, and PET-MAD relaxed them, and then, with every mass set to 25 u, melted the middle of the stack at 5000 K, held it at 3200 K for 4.5 ps, cooled it to 1400 K in 9 ps and then to 100 K, and relaxed it. r²SCAN at 500 eV (PAW, Γ point, dipole correction) then relaxed it for up to 12 steps, towards 0.12 eV/Å. Atoms tagged 0 stayed where the potentials put them, and those tagged 2 moved as one body. The undoped stacks' and crystalline oxides' values were calculated beforehand in the DFT code, with the same PAW files. A threshold shift is the vacuum step of a blank, which is the same stack with a layer of HfO₂, less this stack's.", "check_against_measurements": "This method missed its check: for six elements, differences between mean shifts were 0.32 V off, where 0.25 was allowed and predicting no change gives 0.44. That supports a large change's direction, and not its size. The other quantities are unchecked. Measured with Sr alone, in other stacks: the most negative of five caps of unknown dose (Kirsch et al., Applied Physics Letters, 2008), whose shifts were 0.25 to 0.6 V in size (Sivasubramani et al., VLSI Symposium 2007). Measured with Ti alone, in other stacks: about +0.25 V for 1 nm of its oxide (Maeng et al., Applied Physics Letters 96, 082905, 2010).", "limits": "There is no silicon channel, gate metal or fixed charge, and the layer was put at the interface by hand. The potentials have no explicit long-range electrostatics. PET-MAD's energies favour large dipoles more than r²SCAN's do, so it probably exaggerates differences between layers. The slab's free faces can set its gap. The melt's height is fixed by an assumed volume for each oxide, which the added thickness mostly repeats.", "note": "This is one small glass. Its step scatters from glass to glass by 0.6 to 1.2 V, depending on the layer, so only the mean of many is a prediction. A state's shares are as the DFT code divides it among the atoms, and another division would give other shares.", "zero_of_the_shifts": "The blank only adds HfO₂ to HfO₂, which should shift nothing, yet its vacuum step lies 0.26 ± 0.05 V from that of the stack with no layer, for an unknown cause. So the zero of these shifts is unsure by about that much, and those from the blank were mostly more negative than the measured ones.", "threshold_shift_of_all_cells_V": {"mean": -0.927, "standard_error": 0.08, "cells": 128, "mean_from_the_stack_with_no_layer": -0.662}, "r2SCAN": {"vacuum_step_hafnia_less_silica_eV": -1.11, "slab_gap_eV": 2.95, "highest_filled_state_shares": {"O": 0.94, "Si": 0.0, "Hf": 0.04, "Ti": 0.0, "Sr": 0.01}, "lowest_empty_state_shares": {"O": 0.2, "Si": 0.01, "Hf": 0.02, "Ti": 0.77, "Sr": 0.0}, "threshold_shift_V": -0.55, "largest_force_left_eV_per_angstrom": 0.079, "dopants": {"Sr": {"effective_coordination_number": 5.58, "oxygen_bond_angstrom": 2.529, "share_of_its_oxygens_on_Si": 0.58, "share_of_its_oxygens_on_Hf": 0.48}, "Ti": {"effective_coordination_number": 4.19, "oxygen_bond_angstrom": 1.87, "share_of_its_oxygens_on_Si": 0.4, "share_of_its_oxygens_on_Hf": 0.6}}, "Si_O_Si_bridges": 44, "oxygens_on_one_Si": 9, "O_O_bonds": 0}, "structure_from_the_learned_potentials": {"cell_angstrom": [10.5, 10.5, 29.0], "elements": "O O O O O O Si O O O O Si O Si O O O O O O Si Si O O O Si O O Si Si O O Si O O O Si Si O O O Si O Si O Si O O O O O Si Si Si O O Si Si O Si O Si O Si O O O Si O O O Si O Hf Hf O O Hf O Hf Hf O O Hf O O Hf O O O O O Hf Hf Hf O O O O O O Hf O Hf O O O Hf O Hf O Hf Hf Hf O O Hf O O O O O O Hf O O O O O O O O Hf O O O Hf Hf O O Hf Hf O O Ti O O Sr O Sr O O O Sr O O Sr Ti O Sr Sr O", "tags": "011100101001001010101011100101000010110010110100011001110010010011011101122211221122222221111111222122221222111221111121211112221121122121222111111111111111111111", "positions_angstrom": [[5.513, 0.102, 5.529], [9.797, 0.53, 9.791], [10.174, 6.015, 12.27], [6.074, 7.484, 10.584], [1.048, 9.253, 6.292], [4.401, 6.578, 8.417], [4.376, 3.466, 9.694], [0.268, 1.223, 5.488], [5.381, 0.843, 12.573], [9.171, 1.807, 7.474], [7.974, 6.078, 5.36], [5.938, 1.37, 11.055], [6.774, 4.021, 6.338], [9.333, 6.546, 8.101], [6.794, 9.2, 12.819], [2.059, 8.61, 8.606], [9.717, 8.9, 11.403], [5.366, 3.629, 8.42], [9.301, 6.566, 9.721], [2.837, 3.448, 8.979], [4.956, 7.771, 9.415], [8.251, 4.642, 6.138], [1.75, 4.897, 13.61], [8.194, 7.152, 11.932], [6.922, 4.498, 13.877], [6.03, 10.327, 8.543], [4.247, 4.987, 6.375], [6.314, 0.093, 10.1], [10.263, 1.562, 8.626], [2.104, 8.46, 10.192], [8.074, 7.434, 7.547], [4.642, 2.486, 6.12], [9.298, 1.867, 5.854], [9.106, 3.44, 5.416], [10.425, 3.361, 12.582], [2.879, 0.58, 6.028], [6.35, 0.073, 13.671], [0.712, 4.808, 12.382], [4.71, 0.629, 8.002], [7.489, 8.835, 5.433], [1.815, 1.84, 13.798], [4.408, 0.924, 6.412], [1.035, 7.383, 10.715], [0.866, 2.005, 12.548], [7.22, 0.104, 7.489], [5.823, 5.66, 14.274], [5.75, 8.758, 8.306], [9.016, 5.047, 7.527], [2.831, 7.26, 6.472], [1.83, 2.204, 11.207], [1.594, 9.893, 10.79], [1.318, 0.357, 6.408], [1.547, 7.996, 7.199], [1.597, 3.35, 10.032], [7.487, 4.868, 17.94], [1.463, 4.69, 10.927], [7.268, 7.373, 6.113], [4.265, 6.544, 6.795], [5.916, 10.231, 15.204], [5.257, 3.793, 6.807], [1.049, 0.831, 7.945], [6.712, 7.74, 12.075], [5.643, 7.14, 6.153], [7.098, 10.354, 5.877], [4.718, 4.448, 10.904], [3.715, 8.261, 10.389], [0.276, 7.023, 7.481], [0.028, 10.246, 10.997], [6.388, 6.067, 15.736], [0.223, 2.98, 9.264], [8.124, 0.929, 5.216], [9.856, 7.218, 11.157], [2.228, 2.286, 20.106], [0.412, 1.921, 23.354], [0.413, 7.176, 23.352], [5.665, 3.074, 23.775], [9.285, 1.952, 19.865], [7.418, 6.067, 19.649], [9.167, 8.326, 23.777], [9.164, 9.761, 22.248], [9.177, 3.438, 18.448], [9.031, 9.906, 20.138], [2.158, 8.324, 23.778], [7.412, 7.177, 23.357], [7.412, 0.672, 21.767], [3.912, 0.672, 21.765], [2.163, 4.51, 22.255], [5.663, 8.325, 23.784], [9.163, 5.883, 23.725], [5.74, 10.297, 20.126], [4.064, 4.714, 18.039], [2.381, 3.564, 16.234], [7.59, 1.165, 16.105], [0.674, 1.054, 19.648], [5.797, 3.552, 17.933], [0.547, 7.676, 18.236], [7.416, 3.398, 21.96], [3.913, 5.923, 21.77], [0.416, 5.915, 21.772], [7.309, 2.288, 18.437], [0.414, 3.389, 21.963], [3.912, 7.174, 23.356], [5.66, 0.634, 23.722], [2.162, 9.759, 22.247], [0.539, 2.717, 18.223], [0.413, 8.639, 21.954], [2.166, 5.882, 23.726], [5.664, 4.514, 22.251], [6.235, 3.038, 16.103], [3.844, 0.286, 19.364], [8.94, 7.323, 19.66], [5.662, 9.762, 22.253], [9.167, 4.512, 22.254], [7.52, 0.708, 19.687], [4.589, 2.179, 18.7], [5.732, 7.075, 19.158], [2.633, 3.019, 18.305], [10.301, 5.192, 17.906], [2.161, 3.071, 23.783], [9.265, 0.327, 15.835], [3.913, 3.397, 21.966], [2.506, 1.079, 17.78], [1.998, 6.381, 16.175], [4.171, 5.895, 19.641], [5.706, 4.656, 20.107], [9.162, 0.631, 23.721], [3.914, 8.645, 21.968], [0.412, 0.665, 21.769], [8.617, 7.753, 16.904], [9.126, 4.747, 20.122], [7.412, 5.924, 21.773], [8.789, 2.979, 16.352], [9.32, 8.988, 18.318], [9.163, 3.073, 23.78], [5.661, 5.883, 23.725], [0.186, 10.38, 18.057], [7.413, 1.928, 23.35], [0.247, 6.161, 19.558], [7.412, 8.646, 21.966], [2.162, 0.629, 23.719], [3.912, 1.924, 23.351], [10.324, 6.76, 16.343], [2.108, 10.016, 20.139], [2.158, 5.366, 19.86], [7.747, 4.526, 15.655], [7.091, 2.412, 11.196], [9.207, 5.432, 15.278], [7.287, 4.675, 11.325], [4.328, 5.054, 14.42], [9.302, 9.393, 13.962], [4.113, 9.332, 18.099], [7.627, 0.995, 13.996], [10.417, 0.68, 12.34], [0.62, 1.796, 15.963], [0.374, 8.299, 15.303], [4.548, 1.985, 10.433], [2.06, 9.17, 16.974], [2.623, 5.038, 15.262], [5.854, 6.792, 13.102], [3.904, 2.997, 12.883], [6.054, 8.384, 16.97], [7.585, 10.22, 17.853]]}, "structure_after_r2SCAN": {"cell_angstrom": [10.5, 10.5, 29.0], "elements": "O O O O O O Si O O O O Si O Si O O O O O O Si Si O O O Si O O Si Si O O Si O O O Si Si O O O Si O Si O Si O O O O O Si Si Si O O Si Si O Si O Si O Si O O O Si O O O Si O Hf Hf O O Hf O Hf Hf O O Hf O O Hf O O O O O Hf Hf Hf O O O O O O Hf O Hf O O O Hf O Hf O Hf Hf Hf O O Hf O O O O O O Hf O O O O O O O O Hf O O O Hf Hf O O Hf Hf O O Ti O O Sr O Sr O O O Sr O O Sr Ti O Sr Sr O", "tags": "011100101001001010101011100101000010110010110100011001110010010011011101122211221122222221111111222122221222111221111121211112221121122121222111111111111111111111", "positions_angstrom": [[5.513, 0.102, 5.529], [9.814, 0.546, 9.802], [10.18, 6.0, 12.236], [6.118, 7.476, 10.526], [1.048, 9.253, 6.292], [4.401, 6.578, 8.417], [4.359, 3.492, 9.679], [0.268, 1.223, 5.488], [5.448, 0.936, 12.492], [9.171, 1.807, 7.474], [7.974, 6.078, 5.36], [5.972, 1.445, 10.97], [6.774, 4.021, 6.338], [9.333, 6.546, 8.101], [6.87, 9.299, 12.68], [2.059, 8.61, 8.606], [9.743, 8.907, 11.367], [5.366, 3.629, 8.42], [9.311, 6.561, 9.715], [2.837, 3.448, 8.979], [4.96, 7.771, 9.404], [8.251, 4.642, 6.138], [1.864, 5.016, 13.493], [8.222, 7.182, 11.905], [7.082, 4.672, 13.635], [6.03, 10.327, 8.543], [4.247, 4.987, 6.375], [6.342, 0.126, 10.08], [10.263, 1.562, 8.626], [2.122, 8.462, 10.193], [8.074, 7.434, 7.547], [4.642, 2.486, 6.12], [9.298, 1.867, 5.854], [9.106, 3.44, 5.416], [10.544, 3.357, 12.632], [2.879, 0.58, 6.028], [6.466, 0.176, 13.529], [0.755, 4.824, 12.343], [4.71, 0.629, 8.002], [7.489, 8.835, 5.433], [1.995, 1.812, 13.668], [4.408, 0.924, 6.412], [1.06, 7.38, 10.718], [0.957, 1.989, 12.494], [7.22, 0.104, 7.489], [5.948, 5.75, 14.12], [5.75, 8.758, 8.306], [9.016, 5.047, 7.527], [2.831, 7.26, 6.472], [1.813, 2.177, 11.102], [1.622, 9.898, 10.78], [1.318, 0.357, 6.408], [1.547, 7.996, 7.199], [1.576, 3.353, 9.983], [7.708, 4.986, 17.636], [1.444, 4.691, 10.867], [7.268, 7.373, 6.113], [4.265, 6.544, 6.795], [6.047, 10.36, 15.063], [5.257, 3.793, 6.807], [1.049, 0.831, 7.945], [6.758, 7.816, 12.001], [5.643, 7.14, 6.153], [7.098, 10.354, 5.877], [4.7, 4.498, 10.866], [3.735, 8.262, 10.386], [0.276, 7.023, 7.481], [0.06, 10.256, 10.999], [6.544, 6.141, 15.57], [0.199, 3.008, 9.212], [8.124, 0.929, 5.216], [9.882, 7.224, 11.147], [2.414, 2.415, 19.809], [0.604, 2.084, 23.03], [0.604, 7.338, 23.028], [5.857, 3.237, 23.451], [9.464, 2.101, 19.568], [7.605, 6.193, 19.34], [9.358, 8.488, 23.452], [9.355, 9.924, 21.924], [9.377, 3.572, 18.155], [9.251, 10.057, 19.797], [2.349, 8.486, 23.454], [7.604, 7.34, 23.033], [7.604, 0.834, 21.443], [4.103, 0.834, 21.441], [2.354, 4.673, 21.931], [5.854, 8.488, 23.46], [9.354, 6.046, 23.401], [5.927, 10.446, 19.819], [4.244, 4.846, 17.724], [2.512, 3.641, 15.976], [7.732, 1.295, 15.892], [0.854, 1.188, 19.351], [5.983, 3.695, 17.645], [0.719, 7.84, 17.902], [7.608, 3.56, 21.636], [4.104, 6.086, 21.446], [0.607, 6.077, 21.448], [7.493, 2.413, 18.132], [0.606, 3.551, 21.639], [4.104, 7.336, 23.032], [5.851, 0.796, 23.398], [2.353, 9.921, 21.923], [0.736, 2.849, 17.946], [0.604, 8.801, 21.63], [2.357, 6.044, 23.402], [5.856, 4.677, 21.927], [6.42, 3.15, 15.823], [4.032, 0.408, 19.054], [9.072, 7.481, 19.217], [5.854, 9.925, 21.929], [9.358, 4.675, 21.93], [7.711, 0.842, 19.384], [4.788, 2.308, 18.388], [5.923, 7.194, 18.833], [2.837, 3.141, 18.017], [10.512, 5.326, 17.597], [2.352, 3.233, 23.459], [9.387, 0.396, 15.653], [4.104, 3.559, 21.642], [2.732, 1.196, 17.482], [2.233, 6.504, 16.027], [4.349, 6.049, 19.313], [5.882, 4.798, 19.778], [9.353, 0.794, 23.396], [4.105, 8.808, 21.643], [0.604, 0.827, 21.445], [8.879, 7.995, 16.409], [9.326, 4.915, 19.804], [7.603, 6.087, 21.448], [8.985, 3.091, 16.076], [9.51, 9.178, 17.927], [9.354, 3.236, 23.456], [5.852, 6.046, 23.401], [0.417, 10.532, 17.73], [7.604, 2.09, 23.026], [0.43, 6.324, 19.223], [7.603, 8.808, 21.642], [2.353, 0.791, 23.395], [4.103, 2.086, 23.027], [10.572, 6.884, 16.034], [2.294, 10.155, 19.829], [2.336, 5.522, 19.538], [7.957, 4.644, 15.398], [7.114, 2.503, 11.032], [9.408, 5.55, 15.024], [7.285, 4.777, 11.076], [4.49, 5.074, 14.266], [9.324, 9.323, 13.93], [4.285, 9.403, 17.841], [7.745, 1.103, 13.804], [10.474, 0.685, 12.341], [0.76, 1.844, 15.754], [0.683, 8.348, 14.928], [4.548, 2.017, 10.402], [2.298, 9.299, 16.613], [2.8, 5.15, 15.096], [5.849, 6.967, 13.056], [3.993, 3.024, 12.851], [6.224, 8.493, 16.718], [7.715, 10.333, 17.581]]}, "run_times": ["melt and quench of 2 cells with the learned potential PET-MAD, 64 runs (162 atoms): 2,042 to 5,028 s each on 4 vCPUs (AMD EPYC, Intel Xeon).", "r²SCAN relaxation, 128 runs (162 atoms): 118 to 1,230 s each on 16 vCPUs (AMD EPYC, Intel Xeon).", "HSE06 single point, 4 runs (162 atoms): 370 to 527 s each on 16 vCPUs (AMD EPYC)."]}